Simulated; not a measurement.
{"formula": "Ru3Ir", "space_group": "Pmm2", "property": "relaxed structure and formation energy", "method": {"name": "r²SCAN", "program": "dft", "known_error": "On alloys and other crystals with few anions or none in our tests, it missed measured formation enthalpies by 0.05 eV per atom and volumes by 1.5% on average. Its competing phases and elements may have used any of our builds. Put on one zero, their energies agreed within 0.13 meV per atom in nine of ten, but about one magnetic run in fifty ended in another state."}, "notes": ["A learned potential took the relaxation's first steps, and DFT finished it. No distortion of lower symmetry was looked for, except any that an order of spins or orbitals brings, so the crystal may be unstable against one.", "The values with spin–orbit coupling rest on a further run, with no atom moved. All the others leave it out.", "The hull is built from a list of measured and predicted phases of these elements, in the same method. Most of those were relaxed by a learned potential and then loosely by DFT, which in a few left the potential's cell as it was.", "In our tests the cohesive energies of 22 transition metals missed by 0.4 eV per atom on average, and a compound carries its elements' errors in proportion.", "The states at the Fermi level are averaged over about 0.1 eV.", "A label such as Ru1 counts that element's sites, in the structure's order.", "The formation energy is relative to hcp Ru and fcc Ir."], "caution": "Some of these results are doubtful; see the notes after them.", "values": {"formation_energy_eV_per_atom": -0.046, "energy_above_hull_meV_per_atom": 12, "cohesive_energy_eV_per_atom": 6.55, "band_gap_eV": 0.0, "states_at_fermi_level_per_eV_per_atom": 0.78, "unenhanced_sommerfeld_coefficient_mJ_per_K2_per_mol_of_atoms": 1.83, "density_g_per_cm3": 15.06, "volume_Å3_per_atom": 13.66, "magnetic_order": "none", "formation_energy_with_spin_orbit_eV_per_atom": -0.049, "band_gap_with_spin_orbit_eV": 0.0, "states_at_fermi_level_with_spin_orbit_per_eV_per_atom": 0.79, "dimensions_of_bonding": 3, "is_polar": true, "nearest_neighbours_Å": {"Ru–Ru": 2.65, "Ru–Ir": 2.66}, "neighbours": {"Ru1": "8 Ru at 2.65 to 2.73 Å and 4 Ir at 2.66 Å [anticuboctahedron]", "Ru2": "8 Ru (6 at 2.65 and 2 at 2.71 Å) and 4 Ir at 2.71 Å [anticuboctahedron]", "Ru3": "10 Ru at 2.65 to 2.73 Å and 2 Ir at 2.66 Å [anticuboctahedron]", "Ir": "10 Ru (6 at 2.66 and 4 at 2.71 Å) and 2 Ir at 2.71 Å [anticuboctahedron]"}, "lowest_mixture_of_other_formulas": [{"formula": "Ru5Ir", "space_group": "P-62m", "share_of_atoms": 0.5, "formation_energy_eV_per_atom": -0.039, "structure_is_from": "Alexandria"}, {"formula": "Ru2Ir", "space_group": "Cmcm", "share_of_atoms": 0.5, "formation_energy_eV_per_atom": -0.057, "structure_is_from": "Alexandria"}], "energy_above_that_mixture_meV_per_atom": 2}, "structure": {"cell": {"a": 2.711, "b": 4.287, "c": 4.7}, "sites": [["Ru", "1a", 0, 0, 0], ["Ru", "1b", 0, 0.5, 0.3311], ["Ru", "1c", 0.5, 0, 0.4965], ["Ir", "1d", 0.5, 0.5, 0.8314]], "relaxed_in": "r²SCAN", "before_relaxation": {"source": "a calculated one from the Alexandria database", "space_group": "Pmm2", "cell": {"a": 2.737, "b": 4.322, "c": 4.744}, "sites": [["Ru", "1a", 0, 0, 0], ["Ru", "1b", 0, 0.5, 0.3322], ["Ru", "1c", 0.5, 0, 0.4974], ["Ir", "1d", 0.5, 0.5, 0.8322]]}}, "notes_on_the_results": {"notes": ["The crystal lies 12 meV per atom above another structure of this formula, one from the Materials Project in space group P6_3/mmc. That structure has a formation energy of −0.058 eV per atom and 13.7 Å³ per atom, and is listed with 8 atoms in its primitive cell. On its own mesh of k-points, that structure's gap is zero in r²SCAN.", "No lower state came from starting with parallel or opposed spins."]}, "run_times": {"relaxation_and_ground_state": ["The learned potential PET-MAD, first guess at the structure, which DFT may not use (4 atoms): 11 s on 4 vCPUs (AMD EPYC).", "r²SCAN single point, 11 runs: from 10 s (4 atoms, 600 k-points, light settings) to 45 s (8 atoms, 300 k-points, spin-polarised, light settings) on 4 vCPUs (Intel Xeon), summing to 3.6 min.", "r²SCAN relaxation (4 atoms, 672 k-points, 5 steps): 21 s on 4 vCPUs (Intel Xeon).", "r²SCAN relaxation (4 atoms, 3,740 k-points, 5 steps): 20 s on 16 vCPUs (Intel Xeon).", "r²SCAN single point with band energies (4 atoms, 792 k-points, bands at 624 k-points): 28 s on 4 vCPUs (Intel Xeon).", "r²SCAN single point with density of states (4 atoms, 2,592 k-points): 35 s on 4 vCPUs (Intel Xeon).", "r²SCAN+SOC single point with density of states (4 atoms, 2,592 k-points): 37 s on 16 vCPUs (Intel Xeon).", "Together these used 36 vCPU-minutes."]}}